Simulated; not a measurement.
{"formula": "Fe2AlB2", "space_group": "P4/mbm", "property": "magnetic ground state among collinear orders", "method": {"name": "r²SCAN", "program": "dft", "known_error": "On metals of V to Ni other than oxides and halides in our tests, it told rightly whether a magnet has a net moment or is an antiferromagnet in 82 of 96, made strong magnets' net moments 14% too large on average, and gave moments to 13 of 22 that have no magnetic order. Its competing phases and elements may have used one too. Put on one zero, their energies agreed within 0.13 meV per atom in nine of ten, but about one magnetic run in fifty ended in another state."}, "notes": ["The moments are spins alone, and a site's is that within a sphere whose radius is about 0.4 of its atom's shortest bond.", "The polarisation is averaged over about 0.1 eV.", "Moments that are too large can reverse the polarisation's sign, as they do in iron.", "r²SCAN puts the magnetic metals Cr, Fe and Co too low in energy beside many of their compounds, so one that has been made can seem unstable, most of all where that element is among its competing phases.", "In our tests r²SCAN made most magnetic metals' net moments too large, a few by over half. A weak moment can be several times too large, and even a large one may not be real."], "caution": "Some of these results are doubtful; see the notes after them.", "values": {"magnetic_order": "ferromagnetic", "kind_of_order_is_decided_in_this_method": true, "net_moment_μB_per_formula_unit": 2.99, "magnetisation_T": 0.79, "site_moments_μB": {"Fe": 1.56}, "spin_polarisation_at_fermi_level_percent": 85, "list_of_orders": [{"order": "parallel spins", "energy_meV_per_magnetic_atom": 0}, {"order": "spins opposed in none of the Fe–Fe pairs at 2.72 Å, half at 2.86 Å, none at 2.90 Å and none at 4.10 Å", "energy_meV_per_magnetic_atom": 24}, {"order": "spins opposed in none of the Fe–Fe pairs at 2.72 Å, all at 2.86 Å, none at 2.90 Å and none at 4.10 Å", "energy_meV_per_magnetic_atom": 70}, {"order": "spins opposed in none of the Fe–Fe pairs at 2.72 Å, none at 2.86 Å, half at 2.90 Å and all at 4.10 Å", "energy_meV_per_magnetic_atom": 105}, {"order": "spins opposed in all of the Fe–Fe pairs at 2.72 Å, none at 2.86 Å, half at 2.90 Å and none at 4.10 Å", "energy_meV_per_magnetic_atom": 164}]}, "measured": ["Measured on Al(FeB)2 (Cmmm): net moment 0.48 μB/atom (at 2 K, by magnetometry, on a single crystal).", "Measured on Fe2AlB2 (Cmmm): ordered moment 1.22 μB (for Fe, 5 K, SQUID saturation magnetization per Fe atom).", "Measured on AlFe2B2 (orthorhombic AlFe2B2 type, Cmmm): ordered moment 1.4 μB (for Fe, neutron powder diffraction).", "Measured on FeAl0.5B (alloy, Cmmm): saturation moment per atom 0.476 μB (2 K, SQUID saturation magnetization).", "Measured on AlFe2B2 (orthorhombic AlFe2B2 type, Cmmm): saturation moment per atom 0.5 μB (powder, SQUID magnetometry)."], "structure": {"cell": {"a": 5.546, "c": 2.861}, "sites": [["Fe", "4g", 0.1736, 0.6736, 0], ["Al", "2b", 0, 0, 0.5], ["B", "4h", 0.3875, 0.8875, 0.5]], "relaxed_in": "r²SCAN", "starting_structure": "a calculated one from the Alexandria database"}, "ground_state": {"method": "r²SCAN", "program": "dft", "energy_above_hull_meV_per_atom": 23}, "notes_on_the_results": {"notes": ["By their coarse meshes of k-points, the list's energies can be several meV off.", "The crystal lies 23 meV per atom above another structure of this formula, one from our own calculations in space group Pbam.", "Another structure of this formula, a measured one (COD 1530233) in space group Cmmm, lies 18 meV per atom below the crystal.", "This is the lowest state found from 17 collinear starts. The list's distances and energies, per Fe, are from rougher runs with fewer k-points, on the structure relaxed from parallel spins. With the two compared states relaxed and with the full k-points, the best other state lies 19.5 meV per Fe higher. The best other state turns over less often than the simplest orders do, as with two layers up and two down. Against parallel spins, one of the simplest lies at +64 meV per Fe with the full k-points, and any that had only a rougher run may lie lower. The list leaves out further states, from +178 up."]}}